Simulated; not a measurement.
{"formula": "MnPd7Ge2", "space_group": "I4/mmm", "property": "phonon-limited electrical resistivity", "method": {"name": "Harmonic phonons and their coupling to each spin's electrons by linear response in PBEsol, without spin–orbit coupling, and then the Boltzmann equation with the spins held in the ground state's order, whose result our own script scales to the converged plasma energies", "program": "dft", "known_error": "It leaves out magnons and disorder of the spins, and in our tests it gave 0.24 to 0.79 times the measured resistivities of seven magnets that are ordered at 300 K, and Fe's current a polarisation of 21%, against 77% measured in a film (arXiv:2412.20531)."}, "notes": ["The mesh of phonons stands for a supercell 12 Å wide.", "The resistivity that is given without an axis is the inverse of the conductivity's mean over directions, any mean free path is a mean too, and each plasma energy a root mean square.", "Magnons and disorder of the spins are left out. They add to the resistivity and mix the two spins' currents, the more so the nearer the ordering temperature is, which isn't calculated here.", "A magnet's phonons are interpolated plainly, with no correction from the mesh for the Fermi surface, which can put λ a fifth or more off.", "These numbers are for spins that are held in order, which can itself make directions differ. If the real crystal orders only below 300 K, or not at all, then at 300 K its current isn't polarised, and any disordered moments may scatter more than the phonons do.", "It's in PBEsol since we don't run r²SCAN's linear response on magnets.", "The remaining notes are on the crystal's structure and ground state.", "r²SCAN can give a metal moments that are too large, or that the real one lacks, and can choose the wrong order."], "caution": "Some of these results are doubtful; see the notes after them.", "structure": {"cell": {"a": 4.004, "c": 19.688}, "sites": [["Mn", "2a", 0, 0, 0], ["Pd", "2b", 0, 0, 0.5], ["Pd", "4d", 0, 0.5, 0.25], ["Pd", "8g", 0, 0.5, 0.0986], ["Ge", "4e", 0, 0, 0.3282]], "relaxed_in": "r²SCAN", "starting_structure": "a calculated one from the Alexandria database"}, "values": {"resistivity_300K_microohm_cm": 15, "resistivity_by_axis_300K_microohm_cm": {"a": 12, "c": 28}, "current_weighted_mean_free_path_300K_nm": 16, "size_of_the_currents_spin_polarisation_percent": 0, "carriers_by_spin": {"each": {"plasma_energy_eV": 2.6, "states_at_fermi_level_per_eV_per_atom": 0.15, "electron_phonon_coupling_lambda": 0.16, "transport_electron_phonon_coupling": 0.16}}}, "ground_state": {"method": "r²SCAN", "program": "dft", "energy_above_hull_meV_per_atom": 15, "magnetic_order": "antiferromagnetic"}, "notes_on_the_results": {"notes": ["The values aren't for the structure given, but for the one to which it relaxes again in PBEsol, where its volume is 2.6% smaller. The moments within its atoms' spheres are 7% below the ground state's.", "The two spins conduct alike along every direction, so the current isn't polarised.", "Any mean free path isn't scaled to the converged plasma energies, and its convergence wasn't checked. With an eighth of the points on the mesh for the Fermi surface, the resistivity differs by up to 6%. For a spin that carries much of the current, the density of states on the mesh for the Fermi surface is 4% below the converged one, so λ is probably about as much too low. The phonons' own mesh wasn't refined. The phonons were calculated directly at none of the wavevectors that would double the magnetic cell, so an instability there could be missed."]}, "run_times": {"this_property": ["PBEsol single point (20 atoms, 32 k-points, spin-polarised): 19 s on 4 vCPUs (Intel Xeon).", "PBEsol single point (20 atoms, 324 k-points, spin-polarised): 30 s on 16 vCPUs (Intel Xeon).", "PBEsol relaxation (20 atoms, 128 k-points, spin-polarised, 5 steps): 19 s on 16 vCPUs (Intel Xeon).", "PBEsol DFPT electron–phonon coupling with its ground state and Boltzmann resistivity (20 atoms, 243 k-points, 9-point q-mesh, 4,608-point fine k- and q-mesh, spin-polarised): 6.3 h on 60 vCPUs (Intel Xeon).", "Together these used 378 vCPU-hours."]}}